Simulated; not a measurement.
{"formula": "YSe", "space_group": "P6_3/mmc", "property": "Bader charges", "method": {"name": "r²SCAN, with Bader's analysis of the density", "program": "our DFT code", "known_error": "In our tests on over 100 crystals, our DFT code's and VASP's mean charges of an element differed by 0.01 e in the median, and by about 0.3 e at most, in perchlorates, where our DFT code's match a calculation with all the electrons."}, "notes": ["Sites are numbered by element in the order of the structure's list, and are given only where an element's atoms differ by 0.05 e or more.", "A Bader charge is not an oxidation state: in a salt it's usually smaller, and in an alloy it also counts how the atoms share the space.", "Our own script averages the atoms' charges, and gives any maximum of the density on a bond between two like atoms of a non-metal or metalloid to those atoms.", "Electrons between the atoms, as in an electride, count as an atom's unless the density has a maximum there."], "values": {"mean_charges_e": {"Y": 1.66, "Se": -1.66}, "charges_of_unlike_sites_e": {"Se1": -1.77, "Se2": -1.55}, "mean_basin_volumes_Å3": {"Y": 16.3, "Se": 31.9}}, "structure": {"cell": {"a": 4.011, "c": 13.836}, "sites": [["Y", "4f", "1/3", "2/3", 0.6164], ["Se", "2a", 0, 0, 0], ["Se", "2c", "1/3", "2/3", 0.25]], "relaxed_in": "r²SCAN", "starting_structure": "a calculated one from the Open Quantum Materials Database"}, "ground_state": {"method": "r²SCAN", "program": "our DFT code", "energy_above_hull_meV_per_atom": 0, "magnetic_order": "none"}, "run_times": {"this_property": ["Our DFT code, r²SCAN single point with Bader charges (8 atoms, 576 k-points): 15 s on 4 vCPUs (AMD EPYC)."]}}